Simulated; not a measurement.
{"step": "BH2N(C(CH3)(NCH3))(CH3)* → BHN(C(CH3)(NCH3))(CH3)* + H*", "face": "Ru(10-15)", "about": "Part of a network of reactions for the thermal atomic layer deposition of Ru on itself. The slab was cut from the crystal at rev-vdW-DF2's lattice (a = 2.711, c = 4.276 Å), and is 7.2 Å thick, with its lowest 50% of atoms held. It has narrow (0001) terraces, between steps of both close-packed sorts. In rev-vdW-DF2's tests of this slab with Cl, CO and an adatom, a finer k-mesh than the energies' moved an energy of adsorption by up to 0.01 eV (0.6%), a wider cell (where the site was the same) by 0.01 eV (0.6%), and more held layers by 0.13 eV (7.0%), where the percentages are of those energies' mean size.", "method": "Plane-wave PAW DFT in our DFT code. rev-vdW-DF2 made the structures and vibrations, from starts that learned potentials proposed, and r²SCAN+rVV10, optB88-vdW and RPBE are single points on those structures. optB88-vdW is close kin to rev-vdW-DF2, so their agreement shows little, and RPBE has no dispersion, so it binds large fragments too weakly. A star marks what is adsorbed. Each fragment is alone in its cell on a clean face, where a film that grows is crowded and rough. Energies are electronic, with no zero-point energy unless they say so. The slab is Ru80, with its lowest 40 atoms held, in a cell of 1.35 nm² by 25 Å, with a dipole correction. Its k-mesh is 2×2 shifted for structures and 3×3 for energies, which are extrapolated from a Gaussian smearing of 0.2 eV. Each energy had a search for lower electronic states. rev-vdW-DF2's also tested for a magnet, and the other methods have spin only where it found one. Wavenumbers are with the slab held still, so by the reduced mass the stretch of a bond to one of its atoms is too low, by up to about half where that atom is much the lighter. Reactants and products are each at their lowest found, and apart, from runs that aren't among those timed here. Free molecules and solids were relaxed in rev-vdW-DF2 too, in cells and meshes of their own, and each method has one cutoff for them and the slab. Atoms count as bonded within 1.22 times the sum of their covalent radii plus 0.1 Å, and hollows of different stacking aren't told apart.", "search": "The learned potential PET-MAD began 18 scans and 40 guesses with the bonds half made, and refined the lowest, which it also tried at 24 other places. Another learned potential climbed from 32 copies of the lowest tops. DFT tried 4 of the lowest paths, and a lower one may exist. Moves between sites and conformers are taken to be faster than the step. One calculator jumped between all these structures, which is the likely cause of any warning on its trajectory's energy.", "known_errors": ["Against 15 barriers of small molecules on Ru, Rh, Ir and NiAl, derived from measurements (three are those of functionals that match molecular beams, one of them RPBE), the mean absolute error was 0.41 eV (46% of the mean size) in rev-vdW-DF2, 0.50 (55%) in r²SCAN+rVV10, 0.35 (39%) in optB88-vdW and 0.16 (18%) in RPBE. On average rev-vdW-DF2 put the 7 from the gas 0.56 eV (77%) too low, the 5 splittings on the surface 0.29 eV (31%) too low and the 3 recombinations 0.28 eV (22%) too high. In rev-vdW-DF2, 29 differences between them of over 0.2 eV (0.87 on average) were 58% off, and 86% had the right sign. So rev-vdW-DF2 missed our pass mark (0.2 eV and 25%, with differences under 50% off and 85% right in sign). RPBE met it. Trends between faces are barely tested. No measured case had a halogen, a precursor or a large ligand, or was on Mo or a silicide.", "A random 162 steps were searched again on PET-MAD alone, about three times as hard and from another seed. In rev-vdW-DF2 its top was over 0.1 eV lower (about 14% of a typical barrier) in 24, and that much higher in 11. Only 10 of the lower ones were converged saddles that lead to the products, and those were at most 0.5 eV lower.", "As a test of the program alone, VASP made r²SCAN+rVV10 single points on the same structures for 1099 steps of smaller fragments without spin. Its barriers differed from our DFT code's by a mean 0.004 eV (0.6% of their mean size), and by at most 0.03."], "outcome": "The top is a saddle that was converged on DFT's forces, with a negative curvature along its mode. DFT relaxations from its two sides gave the structures before and after it. Those could stop at 0.05 eV/Å, so either may be a shelf and no true minimum.", "top_above_the_reactants_eV": {"rev-vdW-DF2": 0.13, "r²SCAN+rVV10": 0.13, "optB88-vdW": 0.18, "RPBE": 0.14, "range": "0.05 eV, 34% of their mean size (0.05 eV without RPBE)"}, "top_above_the_free_molecule_eV": {"rev-vdW-DF2": -3.49, "r²SCAN+rVV10": -3.98, "optB88-vdW": -3.24, "RPBE": -1.39, "range": "2.59 eV, 86% of their mean size (0.74 eV without RPBE)", "signs": "agree"}, "reaction_energy_eV": {"rev-vdW-DF2": -0.28, "r²SCAN+rVV10": -0.37, "optB88-vdW": -0.29, "RPBE": -0.77, "range": "0.49 eV, 115% of their mean size (0.09 eV without RPBE)", "signs": "agree"}, "rates": {"about": "By transition-state theory, at kT/h over the highest in free energy of the top and the two sides, with no tunnelling, diffusion or count of equivalent paths. Where two fragments meet, a constant is per site, and is to be multiplied by both coverages. The adsorbate's atoms vibrate harmonically on a rigid slab, with imaginary modes and those under 50 cm⁻¹ raised to that, which understates the entropy of what is loosely bound.", "°C": [200, 300, 400], "forward": {"rev-vdW-DF2_zero_point_change_to_the_top_eV": -0.08, "rev-vdW-DF2_prefactor_over_the_top_at_300_°C_per_s": "7.2e+12", "log10_rate_constant_per_s": {"rev-vdW-DF2": [12.3, 12.4, 12.5], "r²SCAN+rVV10": [12.3, 12.5, 12.6], "optB88-vdW": [11.8, 12.0, 12.2], "RPBE": [12.2, 12.4, 12.5], "range": [0.5, 0.5, 0.4], "range_without_RPBE": [0.5, 0.5, 0.4]}}, "backward": {"rev-vdW-DF2_zero_point_change_to_the_top_eV": -0.03, "rev-vdW-DF2_prefactor_over_the_top_at_300_°C_per_s": "2.7e+11", "log10_rate_constant_per_s": {"rev-vdW-DF2": [7.4, 8.1, 8.6], "r²SCAN+rVV10": [6.4, 7.3, 7.9], "optB88-vdW": [6.7, 7.5, 8.1], "RPBE": [2.0, 3.6, 4.8], "range": [5.4, 4.5, 3.8], "range_without_RPBE": [1.0, 0.8, 0.7]}}, "from_the_gas": {"about": "Of an ideal gas that is trapped at every collision, and then either leaves or takes this step, on 15 sites a nm².", "collisions_per_site_and_s_at_10_Pa": [8200.0, 7400.0, 6800.0], "log10_chance_per_collision": {"rev-vdW-DF2": [0.0, 0.0, 0.0], "r²SCAN+rVV10": [0.0, 0.0, 0.0], "optB88-vdW": [0.0, 0.0, 0.0], "RPBE": [0.0, 0.0, 0.0], "range": [0.0, 0.0, 0.0], "range_without_RPBE": [0.0, 0.0, 0.0]}}}, "in_rev-vdW-DF2": {"apart": {"BH2N(C(CH3)(NCH3))(CH3)*": "B to 3 Ru; H to 1 Ru (×2); N to 1 Ru; C to 1 Ru; N to 2 Ru", "BHN(C(CH3)(NCH3))(CH3)*": "B to 4 Ru; H to 2 Ru; N to 1 Ru", "H*": "H to 2 Ru"}, "along_the_path": {"before": {"eV_against_the_top_on_the_structures_mesh": -0.13, "parting_B1–H3_Å": 1.31, "bonded": "B to 3 Ru; H to 1 Ru (×2); N to 1 Ru; C to 1 Ru; N to 2 Ru"}, "top": {"eV_against_the_top_on_the_structures_mesh": 0.0, "parting_B1–H3_Å": 1.79, "bonded": "B to 3 Ru; H to 1 Ru; H to 2 Ru; N to 1 Ru; C to 1 Ru; N to 2 Ru"}, "after": {"eV_against_the_top_on_the_structures_mesh": -0.38, "parting_B1–H3_Å": 3.57, "bonded": "B to 3 Ru; H to 1 Ru; H to 3 Ru; N to 1 Ru; C to 1 Ru; N to 2 Ru"}}, "at_the_top": {"bonds_to_the_slab_Å": {"B1–Ru(s)": [2.22, 2.24, 2.27], "H2–Ru(s)": [1.8], "H3–Ru(s)": [1.88, 1.9], "N4–Ru(s)": [2.17], "C9–Ru(s)": [2.12], "N14–Ru(s)": [2.09, 2.16]}, "own_bonds_Å": {"B1–H2": 1.34, "B1–N4": 1.52, "N4–C5": 1.47, "N4–C9": 1.49, "C9–C10": 1.51, "C9–N14": 1.41, "N14–C15": 1.47}, "bader_charge_e": -0.69, "bader_charges_e": {"B1": 0.97, "N4": -1.29, "C5": 0.29, "C9": 0.53, "C10": 0.03, "N14": -1.02, "C15": 0.32}, "work_function_eV": {"clean": 4.87, "with_it": 4.12}, "d_band_centre_of_the_bonded_atoms_when_clean_eV": -1.44, "largest_move_of_a_slab_atom_Å": 0.09, "wavenumbers_cm-1": "612i 103 126 136 154 160 211 219 238 256 264 320 345 375 410 447 538 541 609 703 720 824 868 893 1004 1029 1054 1071 1073 1093 1102 1149 1170 1240 1269 1350 1376 1392 1405 1416 1422 1425 1431 1444 1649 2877 2913 2916 2953 2986 2993 3002 3022 3035", "structure_Å": "B1 0.00 0.00 0.38; H2 -0.51 1.19 0.70; H3 1.66 0.17 1.02; N4 -0.71 -1.08 1.19; C5 -0.02 -2.03 2.08; H6 0.94 -2.32 1.62; H7 -0.63 -2.93 2.20; H8 0.18 -1.56 3.05; C9 -2.08 -0.73 1.64; C10 -2.12 0.19 2.84; H11 -3.12 0.61 3.00; H12 -1.82 -0.34 3.76; H13 -1.43 1.03 2.68; N14 -3.02 -1.79 1.55; C15 -3.99 -2.01 2.63; H16 -4.52 -1.09 2.91; H17 -3.47 -2.41 3.52; H18 -4.73 -2.74 2.28; Ru(s) 1.00 0.07 -1.61; Ru(s) -1.37 1.24 -0.88; Ru(s) -1.07 -1.55 -0.90; Ru(s) 2.37 1.61 0.05; Ru(s) 2.68 -1.11 0.05; Ru(s) -3.30 -0.38 -0.07; Ru(s) -3.05 -3.07 -0.10"}}, "notes": ["No barrier was sought between the gas and its adsorbed state."], "run_times": ["a search for a fragment's poses with the learned potential PET-MAD (98 atoms): 848 s on 16 vCPUs (AMD EPYC).", "a search for a step's saddles with the learned potential PET-MAD (98 atoms): 523 s on 16 vCPUs (AMD EPYC).", "rev-vdW-DF2 search for a saddle and its ends in our DFT code, with the learned potential PET-MAD choosing the steps, 2 runs (98 atoms): 1,091 to 2,529 s each on 16 vCPUs (Intel Xeon).", "rev-vdW-DF2 relaxation of a slab in our DFT code (80 atoms): 45 s on 16 vCPUs (AMD EPYC).", "rev-vdW-DF2 single point on a slab in our DFT code, with a search for lower electronic states, 3 runs (80 to 98 atoms): 31 to 645 s each on 16 vCPUs (AMD EPYC).", "r²SCAN+rVV10 single point on a slab in our DFT code, with a search for lower electronic states, 2 runs (80 to 98 atoms): 170 to 214 s each on 16 vCPUs (AMD EPYC).", "optB88-vdW single point on a slab in our DFT code, with a search for lower electronic states, 2 runs (80 to 98 atoms): 45 to 78 s each on 16 vCPUs (AMD EPYC).", "RPBE single point on a slab in our DFT code, with a search for lower electronic states, 2 runs (80 to 98 atoms): 39 to 61 s each on 16 vCPUs (AMD EPYC).", "searches for saddles and their ends with a learned potential, and not DFT (98 atoms): 10 s on one shared H100.", "rev-vdW-DF2 force constants of an adsorbate by finite differences in our DFT code, 3 runs (98 atoms): 695 to 2,942 s each on 16 vCPUs (AMD EPYC, Intel Xeon)."]}